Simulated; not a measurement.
{"formula": "Al4B6O15", "space_group": "R3", "property": "surface energy and band edges", "of": {"face": "(1 0 -1 0)", "terminations": ["2 O, with B3O3 (out of B4O4) at 0.33 Å, Al at 0.73 Å, B at 1.13 Å, O at 1.21 Å, 2 O (out of BO2) at 1.33 Å and O at 1.56 Å beneath it as cut", "O, with B (out of BO2) at 0.15 Å, O at 0.89 Å, BO (out of B4O4) at 1.19 Å and O at 2.07 Å beneath it as cut"]}, "method": {"name": "r²SCAN on a slab, with HSE06 for the band edges that are marked so", "program": "dft", "known_error": "In our tests on ten faces, ionisation energies were on average 0.4 eV off in HSE06 and 0.8 in r²SCAN, and up to 1.1 and 1.7 too low (MgO), and seven faces' affinities 0.3 and 0.4 eV off on average, and up to 0.9 and 1.2; the surface energy is untested."}, "notes": ["The band edges are the crystal's own, and leave out the face's states in the gap, which either side may hold.", "The cut isn't flat, but goes round some atoms.", "The cut breaks 5.4 Al–O (1.84 to 1.91 Å) and 2.7 B–O (1.38 Å) bonds per nm², for the two new faces together.", "The slab's two sides differ, so its energy and stress are their means, and any pair of numbers is in the order of the terminations.", "The slab is bare and stoichiometric. A learned potential (PET-OMat) chose its cut and starting positions, from which r²SCAN relaxed it, with its middle held. A reconstruction may have been missed.", "The remaining notes are on the crystal's structure and ground state.", "The gap in r²SCAN is typically 20 to 30% too narrow, by our tests."], "caution": "Some of these results are doubtful; see the notes after them.", "values": {"mean_surface_energy_J_per_m2": 1.28, "ionisation_energy_eV": [7.95, 8.58], "electron_affinity_eV": [1.36, 1.99], "ionisation_energy_hse06_eV": [8.8, 9.44], "electron_affinity_hse06_eV": [1.04, 1.68], "filled_surface_states_above_valence_top_eV": 1.49, "empty_surface_states_below_conduction_bottom_eV": 0.69, "mean_tensile_surface_stress_averaged_over_directions_N_per_m": -0.8, "outer_atoms_move_out_from_slab_middle_A": [{"O": {"least": 0.23, "greatest": 0.58}}, {"O": -0.34}]}, "structure": {"cell": {"a": 11.44, "c": 6.48}, "sites": [["Al", "3a", 0, 0, 0], ["Al", "9b", 0.0243, 0.7675, 0.0578], ["B", "9b", 0.185, 0.0422, 0.3136], ["B", "9b", 0.1968, 0.1356, 0.6579], ["O", "9b", 0.0578, 0.155, 0.1805], ["O", "9b", 0.0702, 0.6844, 0.2594], ["O", "9b", 0.1549, 0.1176, 0.8594], ["O", "9b", 0.1622, 0.0274, 0.5254], ["O", "9b", 0.1748, 0.7979, 0.8999]], "relaxed_in": "r²SCAN", "starting_structure": "a calculated one from the Materials Project", "slab": {"atoms": 150, "thickness_A": 19.8, "surface_cell": {"a": 6.48, "b": 11.44, "gamma": 90.0}}}, "ground_state": {"method": "r²SCAN", "program": "dft", "energy_above_hull_meV_per_atom": 0, "magnetic_order": "none"}, "notes_on_the_results": {"notes": ["Relaxing forms new B–O bonds of 1.41 Å in place of severed ones.", "It moves B atoms by up to 1.8 Å, so the values are of a face that has rearranged, and may no longer end as it was cut.", "The surface energy isn't converged with thickness: a thinner slab gives 1.48 J/m².", "The face's states suggest that broken B–O bonds are left dangling, and a face that rebonds can have a far lower energy and other band edges.", "The gap is wider than any in our tests, so the band edges may be off by more than in those.", "The surface stress isn't converged with thickness: a thinner slab gives -0.4 N/m."]}, "run_times": {"this_property": ["The learned potential PET-OMat, first guess at the structure, which DFT may not use (25 atoms): 11 s on 4 vCPUs (Intel Xeon).", "The learned potential PET-OMat, screening and relaxations of candidate slabs, 5 runs (at most 128 atoms): from 3.1 min (1 face) to 16 min (13 faces) on 16 vCPUs (AMD EPYC), summing to 32 min.", "r²SCAN single point, 19 runs: from 16 s (50 atoms, 12 k-points, cell with vacuum) to 6.8 min (200 atoms, 25 k-points, cell with vacuum) on 16 vCPUs (AMD EPYC), summing to 29 min.", "r²SCAN single point, 7 runs: from 19 s (25 atoms, 44 k-points) to 27 s (50 atoms, 4 k-points, cell with vacuum) on 4 vCPUs (AMD EPYC), summing to 2.8 min.", "r²SCAN relaxation in a fixed cell, 6 runs (cell with vacuum): from 25 s (50 atoms, 9 k-points, 6 steps) to 2.4 min (150 atoms, 6 k-points, 14 steps) on 16 vCPUs (AMD EPYC), summing to 5.1 min.", "r²SCAN single point with band energies, 3 runs (cell with vacuum): from 43 s (75 atoms, 12 k-points, bands at 20 k-points) to 2.5 min (150 atoms, 8 k-points, bands at 17 k-points) on 16 vCPUs (AMD EPYC), summing to 4.0 min.", "r²SCAN single point with band energies, 2 runs (25 atoms, bands at 1 k-point): 9 s (3×3×3 k-mesh) and 9 s (28 k-points) on 4 vCPUs (AMD EPYC).", "HSE06 single point, 4 runs: from 12 s (25 atoms, 3×3×3 k-mesh) to 98 s (100 atoms, 4 k-points, cell with vacuum) on 16 vCPUs (AMD EPYC), summing to 2.9 min.", "Together these used 20 vCPU-hours.", "These runs were for 6 cuts of its faces together."]}}